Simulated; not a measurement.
{"material": "Be₂Fe on O-terminated diamond(111)", "family": "contacts to diamond", "design": {"semiconductor": "diamond", "face": "(111)", "contact": "Be2Fe", "termination": "O"}, "name": "Be₂Fe on O-terminated diamond(111)", "semiconductor": "diamond", "semiconductor_face": "(111)", "contact": "Be2Fe", "contact_structure": "relaxed from COD 7221338", "contact_space_group": "P6_3/mmc", "spin": "parallel moments", "terminating_element": "O", "segregated_element": null, "method": "Periodic cells of alternating semiconductor and contact, each with two interfaces and its own orientation of the contact, which takes the strain. The learned potential PET-MAD chose each cell's endings and arrangement. Our DFT code then relaxed all but the semiconductor's middle in r²SCAN (PAW, 480 eV). A barrier joins r²SCAN's Fermi level to the bulk's HSE06 band edges through the electrostatic potential in that middle, with spin–orbit coupling in the valence edge. It and the interface energy are means of the cell's two interfaces. The interface energy is against the bulk semiconductor and the strained contact, whose strain energy is the learned potential's, at the chemical potentials given, which are in the middle of any range that is left free, and against the pure element for any added atoms. That with no reservoir has each cell at the potentials that favour it least, of those that the two crystals allow. A relaxation has settled once its forces are under 0.12 eV/Å and the next step promises under 0.03 eV, or once they are under 0.35 eV/Å and two steps have gained under 0.03 eV.", "check_against_measurements": {"summary": "This method failed its comparison with measurements on such contacts. Against published hole barriers of 38 contacts on bare or terminated diamond, it was 0.62 eV off (root mean square), and 0.31 eV too high on average. The difference between two contacts or terminations was 0.66 eV off, which ties with the 0.67 eV of predicting none. Compounds and interface energies are unchecked. That comparison came before terminated faces were made to keep their order, and a rerun of most of those cases was no better. The calculated gap is 5.30 eV, against a measured 5.47 (as quoted by Baumann and Nemanich, Journal of Applied Physics 83, 2072, 1998). So these values are this method's, and aren't known to be a real contact's.", "properties": {}}, "notes": ["with one cell, the barrier is that of the arrangement found, and another search could give a different one", "the interface energy includes the added atoms' binding, against their own gas or crystal, so it can be negative", "every interface is clean and at 0 K; the search lets the outer 3 to 4 Å of each crystal mix, which for a reactive metal can take up most or all of the contact, as that may be only 11 Å thick", "the search is short and can miss the lowest arrangement, and the barriers have no image lowering or band bending", "the k-mesh is shifted to leave out the zone's centre, so states at a band's very edge aren't sampled; a negative barrier means that the Fermi level lies in the band, and its size is rough", "VASP supplied the band edges' small steps from the k-mesh to the true extrema, and the spin–orbit shift", "each face has one terminating atom for each of its outer atoms, and the search favoured arrangements that keep that layer on it under the contact", "the learned potential has no spin; in r²SCAN the moments were set parallel and no other order was tried, though the real crystal may be antiferromagnetic or nonmagnetic"], "electron_barrier_eV": 1.13, "hole_barrier_eV": 4.17, "hse06_band_gap_eV": 5.3, "interface_energy_J_per_m2": -6.94, "interface_energy_with_no_reservoir_J_per_m2": -6.69, "values_are": "means over the cells", "cells_without_a_result": 0, "barrier_standard_error_eV": 0.52, "barrier_standard_error_is": "from the 0.52 eV by which such a contact's cells usually scatter", "chemical_potentials_against_the_elements_eV": {"C": 0.0, "Be": -0.17, "Fe": -0.35}, "cells": [{"contact_face": "(0001)", "contact_strains_percent": [4.0, 4.0], "area_angstrom2": 32.9, "formula": "C132Be46Fe20O12", "electron_barrier_eV": 1.13, "hole_barrier_eV": 4.17, "interface_energy_J_per_m2": -6.94, "k_mesh": [6, 4, 1], "largest_force_eV_per_angstrom": 0.172, "relaxation_settled": true, "thickest_mixed_layer_angstrom": 0.0, "contact_atoms": 66, "contact_atoms_over_3.6_angstrom_from_the_semiconductors": 54, "structure_from_the_learned_potential": {"lattice_angstrom": [[0.0, 4.361, 0.0], [-7.553, 0.0, 0.0], [-1.268, 2.156, 42.586]], "species": ["Be", "Be", "Be", "Be", "Be", "Be", "Fe", "Fe", "Be", "Be", "Fe", "Fe", "Be", "Be", "Be", "Be", "Be", "Be", "O", "O", "O", "O", "O", "O", "C", "C", "C", "C", "C", "C", "C", "C", "C", "C", "C", "C", "C", "C", "C", "C", "C", "C", "C", "C", "C", "C", "C", "C", "C", "C", "C", "C", "C", "C", "C", "C", "C", "C", "C", "C", "C", "C", "C", "C", "C", "C", "C", "C", "C", "C", "C", "C", "C", "C", "C", "C", "C", "C", "C", "C", "C", "C", "C", "C", "C", "C", "C", "C", "C", "C", "C", "C", "C", "C", "C", "C", "C", "C", "C", "C", "C", "C", "C", "C", "C", "C", "C", "C", "C", "C", "C", "C", "C", "C", "C", "C", "C", "C", "C", "C", "C", "C", "C", "C", "C", "C", "C", "C", "C", "C", "C", "C", "C", "C", "C", "C", "C", "C", "C", "C", "C", "C", "C", "C", "C", "C", "C", "C", "C", "C", "C", "C", "C", "C", "C", "C", "O", "O", "O", "O", "O", "O", "Be", "Be", "Be", "Be", "Be", "Be", "Fe", "Fe", "Be", "Be", "Fe", "Fe", "Be", "Be", "Be", "Be", "Be", "Be", "Fe", "Fe", "Be", "Be", "Fe", "Fe", "Be", "Be", "Be", "Be", "Be", "Be", "Fe", "Fe", "Be", "Be", "Fe", "Fe", "Be", "Be", "Be", "Be", "Be", "Be", "Fe", "Fe", "Be", "Be", "Fe", "Fe"], "cartesian_positions_angstrom": [[-0.639, 1.795, -16.453], [-6.255, 2.921, -16.454], [-0.645, 4.035, -16.452], [-4.421, 1.854, -16.452], [-4.416, 3.974, -16.452], [-2.479, 0.74, -16.454], [-6.289, 0.732, -15.036], [-2.511, 2.908, -15.036], [0.006, 2.918, -14.683], [-3.771, 0.735, -14.682], [-1.257, 0.74, -14.638], [-5.036, 2.916, -14.637], [-3.789, 3.598, -12.782], [-1.281, 3.67, -12.784], [-6.249, 3.642, -12.78], [-2.476, 1.465, -12.782], [-0.017, 1.418, -12.782], [-5.061, 1.489, -12.782], [-2.527, 4.364, -11.973], [-5.026, 0.015, -11.968], [-3.769, 2.173, -11.967], [-1.255, 2.197, -11.967], [-7.541, 4.353, -11.968], [-6.31, 2.179, -11.971], [-2.522, 4.358, -10.506], [-5.034, -0.001, -10.499], [-3.773, 2.178, -10.498], [-1.258, 2.182, -10.497], [0.002, -0.004, -10.5], [-6.299, 2.179, -10.503], [-5.037, 2.903, -10.013], [-2.518, 2.908, -10.008], [-1.26, 0.724, -10.015], [0.0, 2.906, -10.005], [-6.293, 0.726, -10.012], [-3.775, 0.724, -10.009], [-2.517, 2.905, -8.46], [-1.257, 0.725, -8.466], [0.001, 2.908, -8.457], [-5.035, 2.907, -8.462], [-3.776, 0.726, -8.461], [-6.294, 0.731, -8.462], [-1.26, 3.635, -7.955], [-3.776, 3.633, -7.953], [-6.292, 3.637, -7.952], [-2.514, 1.451, -7.95], [-0.001, 1.453, -7.952], [-5.033, 1.454, -7.951], [-6.295, 3.634, -6.413], [-1.258, 3.632, -6.412], [-3.774, 3.634, -6.411], [-2.52, 1.454, -6.408], [-7.552, 1.457, -6.412], [-5.034, 1.449, -6.411], [-1.259, 2.178, -5.899], [-3.778, 2.18, -5.901], [-5.035, 4.356, -5.903], [-2.516, 0.001, -5.899], [-7.552, 0.002, -5.903], [-6.29, 2.18, -5.901], [-5.038, -0.001, -4.362], [-1.259, 2.18, -4.358], [-3.776, 2.179, -4.36], [-2.517, -0.002, -4.359], [0.002, 0.0, -4.361], [-6.294, 2.184, -4.36], [-3.777, 0.724, -3.852], [-5.033, 2.907, -3.851], [-1.258, 0.725, -3.851], [-2.518, 2.906, -3.85], [-6.294, 0.731, -3.85], [-7.553, 2.908, -3.85], [-3.777, 0.727, -2.313], [-5.036, 2.907, -2.313], [-1.259, 0.727, -2.313], [-2.518, 2.907, -2.313], [-6.294, 0.727, -2.313], [-7.553, 2.907, -2.313], [-2.518, 1.454, -1.799], [-3.777, 3.634, -1.799], [0.0, 1.454, -1.799], [-1.259, 3.634, -1.799], [-5.036, 1.454, -1.799], [-6.294, 3.634, -1.799], [-2.518, 1.454, -0.257], [-3.777, 3.634, -0.257], [0.0, 1.454, -0.257], [-1.259, 3.634, -0.257], [-5.036, 1.454, -0.257], [-6.294, 3.634, -0.257], [-1.259, 2.18, 0.257], [-2.518, 4.361, 0.257], [-6.294, 2.18, 0.257], [0.0, 4.361, 0.257], [-3.777, 2.18, 0.257], [-5.036, 4.361, 0.257], [-1.259, 2.18, 1.799], [-2.518, 4.361, 1.799], [-6.294, 2.18, 1.799], [0.0, 4.361, 1.799], [-3.777, 2.18, 1.799], [-5.036, 4.361, 1.799], [0.0, 2.907, 2.313], [-1.259, 0.727, 2.313], [-5.036, 2.907, 2.313], [-6.294, 0.727, 2.313], [-2.518, 2.907, 2.313], [-3.777, 0.727, 2.313], [-0.001, 2.906, 3.851], [-1.26, 0.726, 3.849], [-5.036, 2.907, 3.851], [-6.295, 0.727, 3.849], [-2.519, 2.905, 3.85], [-3.776, 0.724, 3.851], [-5.035, 1.452, 4.363], [-0.0, 1.452, 4.364], [-2.518, 1.452, 4.363], [-1.261, 3.635, 4.359], [-6.296, 3.634, 4.362], [-3.776, 3.633, 4.367], [-6.301, 3.631, 5.903], [-5.034, 1.447, 5.905], [-1.259, 3.626, 5.901], [-2.524, 1.451, 5.904], [0.003, 1.454, 5.906], [-3.777, 3.638, 5.908], [-2.514, 4.36, 6.421], [-6.29, 2.18, 6.417], [-5.042, -0.007, 6.421], [-3.779, 2.183, 6.42], [-7.557, 4.36, 6.418], [-1.262, 2.172, 6.419], [-5.036, -0.004, 7.962], [-7.554, 4.36, 7.96], [-2.523, 4.356, 7.963], [-1.257, 2.176, 7.961], [-6.3, 2.177, 7.958], [-3.78, 2.178, 7.961], [-1.261, 0.721, 8.469], [-2.518, 2.902, 8.47], [-3.78, 0.726, 8.473], [-5.041, 2.903, 8.469], [-6.293, 0.723, 8.471], [-0.002, 2.908, 8.474], [-1.261, 0.727, 10.015], [-2.519, 2.903, 10.019], [-5.038, 2.904, 10.016], [-6.298, 0.724, 10.018], [-3.778, 0.721, 10.024], [0.0, 2.903, 10.025], [-2.516, 1.451, 10.51], [-3.778, 3.625, 10.513], [-7.556, 1.447, 10.51], [-6.293, 3.634, 10.512], [-1.262, 3.636, 10.505], [-5.04, 1.452, 10.508], [-2.507, 1.452, 11.979], [-3.782, 3.613, 11.983], [-0.006, 1.437, 11.979], [-6.281, 3.633, 11.981], [-1.27, 3.64, 11.976], [-5.047, 1.46, 11.978], [-3.753, 2.144, 12.794], [-6.333, 2.17, 12.79], [-1.246, 2.214, 12.79], [-2.557, 4.351, 12.79], [-5.021, 0.034, 12.792], [-7.528, 4.325, 12.793], [-3.772, 0.721, 14.645], [-7.552, 2.893, 14.644], [-5.037, 2.898, 14.692], [-1.26, 0.714, 14.693], [-6.3, 0.718, 15.046], [-2.522, 2.89, 15.047], [-4.391, 4.017, 16.458], [-0.612, 3.956, 16.459], [-4.39, 1.776, 16.46], [-0.615, 1.835, 16.46], [-6.33, 2.895, 16.461], [-2.553, 0.713, 16.462], [-2.518, 2.892, 17.633], [-6.295, 0.711, 17.633], [-1.258, 0.715, 18.06], [-5.035, 2.898, 18.06], [-7.554, 2.894, 18.488], [-3.777, 0.714, 18.488], [-1.919, 1.853, 19.669], [-5.695, 4.033, 19.67], [-3.721, 2.895, 19.67], [-7.497, 0.715, 19.67], [-1.918, 3.934, 19.67], [-5.694, 1.754, 19.669], [-7.554, 2.892, 20.868], [-3.778, 0.712, 20.868], [-1.261, 0.715, 21.297], [-5.037, 2.895, 21.297], [-2.519, 2.892, 21.726], [-6.295, 0.712, 21.726], [-0.604, 3.933, 22.923], [-4.38, 1.753, 22.923], [-0.603, 1.852, 22.924], [-4.38, 4.032, 22.924], [-6.354, 2.894, 22.923], [-2.578, 0.714, 22.923], [-2.52, 2.889, 24.108], [-6.296, 0.709, 24.109], [-1.262, 0.714, 24.534], [-5.039, 2.893, 24.535], [-7.558, 2.893, 24.962], [-3.781, 0.713, 24.961]]}, "structure_relaxed_in_r2scan": {"lattice_angstrom": [[0.0, 4.361, 0.0], [-7.553, 0.0, 0.0], [-1.258, 2.179, 43.333]], "species": ["Be", "Be", "Be", "Be", "Be", "Be", "Fe", "Fe", "Be", "Be", "Fe", "Fe", "Be", "Be", "Be", "Be", "Be", "Be", "O", "O", "O", "O", "O", "O", "C", "C", "C", "C", "C", "C", "C", "C", "C", "C", "C", "C", "C", "C", "C", "C", "C", "C", "C", "C", "C", "C", "C", "C", "C", "C", "C", "C", "C", "C", "C", "C", "C", "C", "C", "C", "C", "C", "C", "C", "C", "C", "C", "C", "C", "C", "C", "C", "C", "C", "C", "C", "C", "C", "C", "C", "C", "C", "C", "C", "C", "C", "C", "C", "C", "C", "C", "C", "C", "C", "C", "C", "C", "C", "C", "C", "C", "C", "C", "C", "C", "C", "C", "C", "C", "C", "C", "C", "C", "C", "C", "C", "C", "C", "C", "C", "C", "C", "C", "C", "C", "C", "C", "C", "C", "C", "C", "C", "C", "C", "C", "C", "C", "C", "C", "C", "C", "C", "C", "C", "C", "C", "C", "C", "C", "C", "C", "C", "C", "C", "C", "C", "O", "O", "O", "O", "O", "O", "Be", "Be", "Be", "Be", "Be", "Be", "Fe", "Fe", "Be", "Be", "Fe", "Fe", "Be", "Be", "Be", "Be", "Be", "Be", "Fe", "Fe", "Be", "Be", "Fe", "Fe", "Be", "Be", "Be", "Be", "Be", "Be", "Fe", "Fe", "Be", "Be", "Fe", "Fe", "Be", "Be", "Be", "Be", "Be", "Be", "Fe", "Fe", "Be", "Be", "Fe", "Fe"], "cartesian_positions_angstrom": [[-0.638, 1.796, -16.62], [-6.265, 2.907, -16.624], [-0.638, 4.019, -16.62], [-4.413, 1.839, -16.619], [-4.415, 3.977, -16.62], [-2.488, 0.727, -16.623], [-6.292, 0.728, -15.149], [-2.515, 2.907, -15.148], [-0.002, 2.907, -14.79], [-3.778, 0.726, -14.79], [-1.259, 0.73, -14.707], [-5.037, 2.907, -14.707], [-3.828, 3.59, -12.866], [-1.272, 3.704, -12.867], [-6.231, 3.615, -12.864], [-2.454, 1.435, -12.864], [-0.052, 1.41, -12.865], [-5.048, 1.523, -12.866], [-2.534, 4.355, -11.965], [-5.034, 0.018, -11.965], [-3.763, 2.172, -11.964], [-1.258, 2.199, -11.965], [-7.539, 4.352, -11.965], [-6.31, 2.174, -11.964], [-2.522, 4.358, -10.532], [-5.036, 0.006, -10.533], [-3.773, 2.179, -10.531], [-1.259, 2.185, -10.532], [0.003, -0.003, -10.532], [-6.299, 2.18, -10.532], [-5.036, 2.909, -10.028], [-2.518, 2.906, -10.022], [-1.26, 0.727, -10.028], [-0.001, 2.907, -10.021], [-6.296, 0.728, -10.025], [-3.777, 0.727, -10.025], [-2.518, 2.909, -8.479], [-1.258, 0.728, -8.481], [-0.001, 2.905, -8.478], [-5.032, 2.906, -8.48], [-3.776, 0.73, -8.482], [-6.294, 0.722, -8.482], [-1.258, 3.636, -7.966], [-3.776, 3.639, -7.966], [-6.293, 3.629, -7.965], [-2.517, 1.455, -7.965], [0.003, 1.452, -7.966], [-5.037, 1.452, -7.965], [-6.292, 3.631, -6.424], [-1.258, 3.633, -6.424], [-3.776, 3.634, -6.424], [-2.516, 1.456, -6.424], [-7.551, 1.45, -6.424], [-5.035, 1.455, -6.423], [-1.255, 2.179, -5.909], [-3.776, 2.181, -5.91], [-5.035, 4.362, -5.91], [-2.517, 0.001, -5.913], [-7.551, -0.003, -5.91], [-6.294, 2.179, -5.908], [-5.034, -0.001, -4.369], [-1.26, 2.18, -4.368], [-3.774, 2.181, -4.368], [-2.517, 0.001, -4.371], [-0.0, -0.001, -4.368], [-6.293, 2.178, -4.366], [-3.775, 0.727, -3.855], [-5.034, 2.907, -3.854], [-1.258, 0.727, -3.854], [-2.517, 2.91, -3.854], [-6.294, 0.724, -3.854], [-7.553, 2.906, -3.855], [-3.777, 0.727, -2.313], [-5.036, 2.907, -2.313], [-1.259, 0.727, -2.313], [-2.518, 2.907, -2.313], [-6.294, 0.727, -2.313], [-7.553, 2.907, -2.313], [-2.518, 1.454, -1.799], [-3.777, 3.634, -1.799], [0.0, 1.454, -1.799], [-1.259, 3.634, -1.799], [-5.036, 1.454, -1.799], [-6.294, 3.634, -1.799], [-2.518, 1.454, -0.257], [-3.777, 3.634, -0.257], [0.0, 1.454, -0.257], [-1.259, 3.634, -0.257], [-5.036, 1.454, -0.257], [-6.294, 3.634, -0.257], [-1.259, 2.18, 0.257], [-2.518, 4.361, 0.257], [-6.294, 2.18, 0.257], [0.0, 4.361, 0.257], [-3.777, 2.18, 0.257], [-5.036, 4.361, 0.257], [-1.259, 2.18, 1.799], [-2.518, 4.361, 1.799], [-6.294, 2.18, 1.799], [0.0, 4.361, 1.799], [-3.777, 2.18, 1.799], [-5.036, 4.361, 1.799], [0.0, 2.907, 2.313], [-1.259, 0.727, 2.313], [-5.036, 2.907, 2.313], [-6.294, 0.727, 2.313], [-2.518, 2.907, 2.313], [-3.777, 0.727, 2.313], [-0.0, 2.905, 3.854], [-1.261, 0.728, 3.855], [-5.036, 2.905, 3.855], [-6.294, 0.725, 3.854], [-2.518, 2.908, 3.854], [-3.778, 0.725, 3.854], [-5.036, 1.452, 4.369], [0.0, 1.452, 4.369], [-2.52, 1.454, 4.368], [-1.258, 3.634, 4.367], [-6.295, 3.633, 4.369], [-3.778, 3.632, 4.369], [-6.297, 3.632, 5.91], [-5.038, 1.451, 5.911], [-1.261, 3.632, 5.908], [-2.518, 1.451, 5.91], [-0.003, 1.451, 5.911], [-3.777, 3.631, 5.911], [-2.519, 4.359, 6.425], [-6.298, 2.178, 6.424], [-5.036, -0.003, 6.423], [-3.778, 2.177, 6.424], [-7.556, 4.358, 6.425], [-1.261, 2.18, 6.426], [-5.036, -0.004, 7.965], [-7.554, 4.361, 7.967], [-2.521, 4.361, 7.967], [-1.258, 2.178, 7.968], [-6.296, 2.178, 7.965], [-3.776, 2.18, 7.965], [-1.261, 0.725, 8.481], [-2.517, 2.906, 8.48], [-3.78, 0.727, 8.481], [-5.037, 2.904, 8.48], [-6.294, 0.724, 8.481], [0.0, 2.907, 8.482], [-1.258, 0.728, 10.024], [-2.517, 2.907, 10.024], [-5.034, 2.905, 10.023], [-6.295, 0.726, 10.025], [-3.776, 0.726, 10.029], [0.0, 2.91, 10.029], [-2.514, 1.456, 10.532], [-3.777, 3.628, 10.532], [-7.552, 1.452, 10.532], [-6.288, 3.636, 10.532], [-1.263, 3.638, 10.532], [-5.039, 1.454, 10.532], [-2.501, 1.46, 11.964], [-3.778, 3.616, 11.964], [-0.001, 1.437, 11.963], [-6.278, 3.64, 11.964], [-1.272, 3.643, 11.963], [-5.049, 1.463, 11.964], [-3.763, 2.113, 12.863], [-6.357, 2.198, 12.863], [-1.208, 2.225, 12.865], [-2.581, 4.38, 12.863], [-4.985, 0.045, 12.865], [-7.539, 4.293, 12.865], [-3.773, 0.73, 14.706], [-7.551, 2.906, 14.706], [-5.031, 2.908, 14.788], [-1.255, 0.727, 14.789], [-6.294, 0.727, 15.145], [-2.516, 2.906, 15.146], [-4.394, 4.019, 16.617], [-0.618, 3.976, 16.617], [-4.396, 1.795, 16.617], [-0.618, 1.839, 16.617], [-6.321, 2.907, 16.62], [-2.544, 0.727, 16.621], [-2.522, 2.907, 17.874], [-6.299, 0.727, 17.874], [-1.261, 0.726, 18.279], [-5.038, 2.907, 18.278], [-7.55, 2.906, 18.712], [-3.774, 0.726, 18.712], [-1.908, 1.847, 19.972], [-5.684, 4.028, 19.973], [-3.74, 2.907, 19.974], [-7.516, 0.726, 19.974], [-1.908, 3.966, 19.972], [-5.684, 1.785, 19.972], [-7.548, 2.906, 21.254], [-3.772, 0.726, 21.254], [-1.257, 0.726, 21.663], [-5.033, 2.906, 21.663], [-2.518, 2.906, 22.071], [-6.295, 0.726, 22.072], [-0.606, 3.966, 23.354], [-4.382, 1.785, 23.354], [-0.606, 1.846, 23.354], [-4.382, 4.027, 23.354], [-6.327, 2.906, 23.352], [-2.55, 0.725, 23.352], [-2.517, 2.906, 24.617], [-6.293, 0.726, 24.617], [-1.252, 0.726, 25.05], [-5.029, 2.906, 25.05], [-7.543, 2.906, 25.453], [-3.767, 0.725, 25.453]]}}], "notes_on_the_results": {"notes": ["the search could add or remove atoms at the chemical potentials given, as if from a reservoir, and the interface energy includes what that gained; had the two crystals been their only source, with pure elements left over, the same cells would give −6.69 J/m², or less if those elements reacted in turn"]}, "run_times": ["structure search with the learned potential PET-MAD (210 atoms): 1,548 s on 16 vCPUs (AMD EPYC).", "r²SCAN relaxation in our DFT code (210 atoms): 1,107 s on 16 vCPUs (AMD EPYC).", "r²SCAN single point in our DFT code (210 atoms): 2,906 s on 16 vCPUs (AMD EPYC)."]}